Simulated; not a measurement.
{"formula": "La2CoAgN", "space_group": "P4/mmm", "property": "electric field gradients and quadrupole couplings", "method": {"name": "r²SCAN", "program": "dft", "known_error": "In our tests on 74 crystals, none a known magnet or with a U, 83 quadrupole couplings lay typically 10% from the measured ones, but small ones can be far off, and in four salts with nearly degenerate d orbitals Fe's Mössbauer splittings were mostly 1.6 to 3 times too large."}, "notes": ["The gradients are for atoms at rest. Vzz is the tensor's principal value of largest size. A coupling is the size of eQVzz/h, for the isotope's tabulated quadrupole moment Q (Stone, IAEA, INDC(NDS)-0833, 2021).", "The gradients are those of the magnetic state, whose order, uneven filling of the orbitals or slight distortion can give a site a gradient or an asymmetry that the structure's symmetry forbids. Where it makes a site's atoms differ, the largest is given. An NQR line leaves out the hyperfine field of that order, which would split it.", "The remaining notes are on the crystal's structure and ground state.", "r²SCAN can give a metal moments that are too large, or that the real one lacks, and can choose the wrong order.", "r²SCAN puts the magnetic metals Cr, Fe and Co too low in energy beside many of their compounds, so this crystal's energy above the hull may be too high."], "caution": "Some of these results are doubtful; see the notes after them.", "values": {"sites": {"La": {"Vzz_1e21_V_per_m2": -23.6, "asymmetry": 0.12, "isotope": "139La", "quadrupole_coupling_size_MHz": 118, "highest_NQR_line_MHz": 25.2}, "Co": {"Vzz_1e21_V_per_m2": -7.18, "asymmetry": 0.15, "Vzz_axis": "along c (towards a neighbouring N)", "isotope": "59Co", "quadrupole_coupling_size_MHz": 73.0, "highest_NQR_line_MHz": 15.6}, "Ag": {"Vzz_1e21_V_per_m2": 2.04, "asymmetry": 0.1}, "N": {"Vzz_1e21_V_per_m2": 0.07, "asymmetry": 0.26, "isotope": "14N", "quadrupole_coupling_size_MHz": 0.035, "highest_NQR_line_MHz": 0.028}}}, "structure": {"cell": {"a": 5.299, "c": 3.681}, "sites": [["La", "2e", 0, 0.5, 0.5], ["Co", "1a", 0, 0, 0], ["Ag", "1c", 0.5, 0.5, 0], ["N", "1b", 0, 0, 0.5]], "relaxed_in": "r²SCAN", "starting_structure": "a calculated one from the Alexandria database"}, "ground_state": {"method": "r²SCAN", "program": "dft", "energy_above_hull_meV_per_atom": 93, "magnetic_order": "antiferromagnetic"}, "notes_on_the_results": {"notes": ["By Löwdin's projections, Co's d orbitals hold 7.66 electrons, and dxy + dx²−y² − (dxz + dyz)/2 − dz² is +0.42, with z along the axis of Vzz. These counts move charge from anions to cations, so they compare only between sites with like neighbours, and to about 0.03 electron. A positive imbalance makes Vzz more positive, but uneven p orbitals, which aren't counted, often outweigh it.", "At La, Ag and N, a coarser mesh of k-points may change the gradient by up to a quarter, or by 0.04 × 10²¹ V/m² where it is small."]}, "run_times": {"this_property": ["r²SCAN single point with electric field gradients, 2 runs (10 atoms, spin-polarised): 40 s (900 k-points) and 94 s (1,980 k-points) on 16 vCPUs (AMD EPYC).", "r²SCAN single point (10 atoms, 420 k-points, spin-polarised): 33 s on 16 vCPUs (AMD EPYC).", "Together these used 45 vCPU-minutes."]}}